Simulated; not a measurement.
{"formula": "LiNbO3", "space_group": "R3c", "property": "Bader charges", "method": {"name": "r²SCAN, with Bader's analysis of the density", "program": "our DFT code", "known_error": "In our tests on over 100 crystals, our DFT code's and VASP's mean charges of an element differed by 0.01 e in the median, and by about 0.3 e at most, in perchlorates, where our DFT code's match a calculation with all the electrons."}, "notes": ["A Bader charge is not an oxidation state: in a salt it's usually smaller, and in an alloy it also counts how the atoms share the space.", "Our own script averages the atoms' charges, and gives any maximum of the density on a bond between two like atoms of a non-metal or metalloid to those atoms.", "The remaining notes are on the crystal's structure and ground state.", "In a wide-gap oxide of Ti, V, Nb, Ta, Mo or W, the gap in r²SCAN is typically 0 to 15% below the measured edge of absorption, by our tests."], "values": {"mean_charges_e": {"Li": 0.91, "Nb": 2.87, "O": -1.26}, "mean_basin_volumes_Å3": {"Li": 3.0, "Nb": 9.1, "O": 13.6}}, "structure": {"cell": {"a": 5.138, "c": 13.885}, "sites": [["Li", "6a", 0, 0, 0], ["Nb", "6a", 0, 0, 0.218], ["O", "18b", 0.0448, 0.3436, 0.281]], "relaxed_in": "r²SCAN", "starting_structure": "a calculated one from the Materials Project"}, "ground_state": {"method": "r²SCAN", "program": "our DFT code", "energy_above_hull_meV_per_atom": 0, "magnetic_order": "none"}, "notes_on_the_results": {"notes": ["The remaining notes are on the crystal's structure and ground state.", "The crystal's relaxation began in space group P1 with 60 atoms in the primitive cell, and ended within 0.03 Å of the higher symmetry of space group R3c."]}, "run_times": {"this_property": ["Our DFT code, r²SCAN single point with Bader charges (10 atoms, 432 k-points): 12 s on 4 vCPUs (AMD EPYC)."]}}